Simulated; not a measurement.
{"formula": "RbLiThS3", "space_group": "Cmcm", "property": "band gap", "method": {"name": "HSE06, without phonons or spin–orbit coupling, but for the values that name the coupling", "program": "dft", "known_error": "In our tests on 150 semiconductors to which it gave 1 to 4 eV, HSE06 missed the measured gap by 0.3 eV on average, and was up to about 1 eV too narrow in ionic ones."}, "notes": ["The change that spin–orbit coupling makes to the gap is from HSE06 made self-consistent with it.", "Coordinates of k are in the reciprocal axes of the conventional cell."], "structure": {"cell": {"a": 4.193, "b": 14.026, "c": 10.802}, "sites": [["Rb", "4c", 0, 0.2603, 0.25], ["Li", "4c", 0, 0.5389, 0.25], ["Th", "4a", 0, 0, 0], ["S", "4c", 0, 0.9479, 0.25], ["S", "8f", 0, 0.3765, 0.5569]], "relaxed_in": "r²SCAN+rVV10", "starting_structure": "a calculated one from the Open Quantum Materials Database"}, "values": {"band_gap_eV": 3.75, "gap_type": "direct", "valence_top_at": "zone-boundary point k = (0, 1, 0)", "conduction_bottom_at": "zone-boundary point k = (0, 1, 0)", "least_direct_gap_eV": 3.75, "band_gap_with_spin_orbit_eV": 3.75, "least_direct_gap_with_spin_orbit_eV": 3.75}, "ground_state": {"method": "r²SCAN+rVV10", "program": "dft", "energy_above_hull_meV_per_atom": 0, "band_gap_eV": 3.25, "band_gap_with_spin_orbit_eV": 3.24, "magnetic_order": "none"}, "run_times": {"this_property": ["HSE06 single point with band energies, 2 runs (12 atoms): 8 s (12 k-points, bands at 1 k-point) and 30 s (24 k-points, bands at 9 k-points) on 16 vCPUs (Intel Xeon).", "HSE06+SOC single point with band energies (12 atoms, 12 k-points, bands at 1 k-point): 93 s on 16 vCPUs (Intel Xeon).", "Together these used 35 vCPU-minutes."]}}